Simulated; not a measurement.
{"formula": "ZnTiF6", "space_group": "R-3", "property": "point defect", "of": {"defect": "Al on Ti's site"}, "method": {"name": "r²SCAN supercell at one k-point, searched from several starting structures in PBEsol, relaxed in VASP, given its energies by single points in our DFT code, corrected for its size, and set against HSE06's band edges", "program": "VASP 6.6.1 for the supercells' structures, with our DFT code for their energies, our DFT code for the band edges and the permittivity, and pydefect 0.10.1 for the correction", "known_error": "Twenty-four acceptors' levels were 0.26 eV from measured ones on average, and mostly too deep, and localised holes were up to 0.8 eV too deep; formation energies were 0.5 eV off for Schottky and Frenkel pairs, nearly all in halides, and a like calculation of neutral oxygen vacancies was 0.8 eV off. All those tests but the oxygen vacancies' had VASP's energies for the supercells, and not our DFT code's. The cells weren't relaxed again in our DFT code, which would usually change the energies only slightly. A capture's relaxation and emission peak are more sensitive to that."}, "notes": ["Charges from +1 to −1 were calculated, in a supercell of 64 atoms whose images lie 10.3 Å apart. There, at one mean-value k-point, away from Γ, VASP relaxed ten defect structures with PBEsol, and then, with r²SCAN, the best at each charge that the defect held. A relaxation stops, often at its first step in the second functional, once it is predicted to gain under 4 meV more in the first or 8 meV in the second, and that gain is counted. One that runs out of steps may have up to 50 meV left. The size correction (after Kumagai and Oba) uses a static permittivity of 8.3 to 9.2 by axis.", "The remaining notes are on the crystal's structure and ground state.", "The gap of a halide in r²SCAN is typically 25 to 35% too narrow, by our tests."], "caution": "Some of these results are doubtful; see the notes after them.", "structure": {"cell": {"a": 5.147, "c": 13.513}, "sites": [["Zn", "3a", 0, 0, 0], ["Ti", "3b", 0, 0, 0.5], ["F", "18f", 0.0135, 0.4004, 0.2468]], "relaxed_in": "r²SCAN", "starting_structure": "a calculated one from the Materials Project"}, "values": {"host_band_gap_eV": 6.54, "stable_charges": [0, -1], "further_charges_may_be_stable": true, "transition_levels": [{"charges": "0/-1", "above_valence_band_eV": 2.34, "below_conduction_band_eV": 4.21, "kind": "hole localised at the defect"}], "formation_energy_with_fermi_level_at_valence_band_top_eV": {"+1": null, "0": 1.35, "-1": 3.69}, "formation_energy_with_fermi_level_in_mid_gap_eV": 0.42, "growth_for_these_energies": {"favours_the_defect": "most", "chemical_potentials_from_elements_at_0_K_eV": {"Al": -12.21, "Ti": -14.14}, "in_equilibrium_with": ["F₂ gas at 1000 K and 1 bar", "solid ZnF₂ from the Materials Project", "solid AlF₃ from the Materials Project"]}, "unpaired_electrons": {"0": 1, "-1": 0}, "capture_of_a_carrier": {"charge_before": 0, "captures": "electron", "zero_phonon_line_eV": 4.21, "relaxation_energy_eV": 2.57, "mean_phonon_energy_meV": 51, "huang_rhys_factor": 50.1, "classical_barrier_to_nonradiative_capture_eV": 0.26, "emission_peak_if_radiative_eV": 1.63, "emission_width_at_300_K_eV": 0.98}}, "ground_state": {"method": "r²SCAN", "program": "our DFT code", "energy_above_hull_meV_per_atom": 0, "magnetic_order": "none"}, "notes_on_the_results": {"notes": ["Aligned by the mean electrostatic potential, HSE06's valence-band top lies 1.31 eV below r²SCAN's, and its conduction-band bottom 0.67 eV above r²SCAN's, whose gap is 4.56 eV with the supercell's settings. Unless it is said below, a deep level stays put while those edges move, so its depth changes by that edge's shift.", "The formation energies and levels are from single points in our DFT code with r²SCAN, at the same k-point, on the structures that VASP relaxed: the perfect cell's and the defect's at charges of +1, 0 and −1, and also as the trapped hole distorts it. The elements' energies are our DFT code's too, as the chemical potentials are. The structures, the spins, the orbitals that decide which states count and the relaxation that follows a capture are VASP's. So are r²SCAN's own gap and band edges above, and the energy by which the perfect crystal traps a carrier, which therefore compares only roughly with the energies here.", "At the level (0/−1) the hole is localised on a pair of F that were 2.58 Å apart. Its energy is taken from the orbital that it empties, in the distorted cell with that orbital filled, since r²SCAN would spread it out, and moves with the valence-band top from r²SCAN to HSE06. It isn't known whether the defect can turn positive, since no starting structure put a second hole into the first one's distortion.", "At a charge of −1, it has 6 F at 1.82 Å, where Ti had 6 F at 1.87 Å. At a charge of 0 the defect has the localised hole. It is shared by two F, which close from 2.58 to 2.05 Å and hold 60% and 36% of its orbital.", "At a charge of +1 it or the atoms near it can rearrange, but the best such structure that was found didn't come out stable: it has 4 F at 1.69 to 1.72 Å, where Ti had 6 F at 1.87 Å (of which 2 F are now 2.46 to 2.62 Å away), and lies 0.7 Å off the site, and 2 F atoms have moved 0.6 to 0.8 Å off their sites, and two F have formed a bond of 1.42 Å.", "At a charge of 0 the defect can capture an electron from the conduction-band bottom, which frees 4.21 eV. The atoms then move, by 4.4 amu^½ Å in mass-weighted distance, and give 2.57 eV to phonons, so the emission peaks at 1.63 eV. Of that relaxation, 0.63 eV is the correction for the cell's size, mostly for the ions' polarisation beyond it. The motion and its forces are only those within the cell. By the forces that set off that motion, the phonons' mean energy is 51 meV, and so the Huang–Rhys factor is 50. That makes the band 0.86 eV wide at half its height in the cold, and 0.98 eV at 300 K. The two states' parabolas cross 0.26 eV up, which is the classical barrier to capture without light. Any error in HSE06's gap passes into these energies. Stiff modes rule the phonons' mean energy, so the Huang–Rhys factor is a lower bound. The electron is taken from its band's edge, though by this method it first traps itself in this crystal, by 1.21 eV, which would lower the zero-phonon line by as much. In our tests in GaN, this method's emission peaks were 0.15 to 0.9 eV too low.", "By this method a hole also traps itself in the perfect crystal, by 1.22 eV, so no more than the rest of its depth binds it to the defect.", "F₂ is taken as no richer than at 1000 K and 1 bar, and all else is at 0 K. With the Fermi level less than 2.86 eV below the conduction-band bottom its energy is below zero, so it would form until it had pushed the Fermi level back.", "Only the nearest neighbours are listed, so longer bonds may be left out. HSE06 often makes so wide a gap too narrow, by a few tenths of an eV or, in the widest, by over 2 eV, so levels may lie further from one edge or both than is given, and one just inside the true gap may be missed. The edges' error also passes into the formation energies of charged states, and of those with a shallow or localised carrier.", "With two or more holes, this defect may have a lower structure than the search found, since the atoms around it can then bond or move in more ways than were tried. So the values that this is likeliest to change aren't given, and the others are for the structures that were found.", "The remaining notes are on the crystal's structure and ground state.", "An estimate puts this formula's other structure higher. It rests on a stored DFT result in ABINIT's r²SCAN, shifted by a fit to the scale of our DFT code's r²SCAN. Only the shift depends on a structure that a learned potential relaxed."]}, "run_times": {"this_property": ["Our DFT code, r²SCAN single point (8 atoms, 98 k-points): 4 s on 4 vCPUs (AMD EPYC).", "Our DFT code, HSE06 single point (8 atoms, 4×4×4 k-mesh): 8 s on 16 vCPUs (AMD EPYC).", "Our DFT code, r²SCAN single point with band energies (8 atoms, 6×6×6 k-mesh, bands at 4 k-points): 6 s on 4 vCPUs (Intel Xeon).", "Our DFT code, r²SCAN DFPT Γ-point phonons, permittivity and Born charges with their ground state (8 atoms, 98 k-points, further k-points of its own for the field's response): 15 s on 16 vCPUs (AMD EPYC).", "pydefect, finite-size charge corrections, 17 runs: 2 to 5 s each on 4 vCPUs (AMD EPYC), summing to 44 s.", "Our DFT code, r²SCAN single point, 5 runs (64 atoms, 1 k-point): from 11 s (charged cell) to 64 s (spin-polarised) on 4 vCPUs (Intel Xeon), summing to 2.9 min.", "Our DFT code, r²SCAN single point with band energies (8 atoms, 6×6×6 k-mesh, bands at 18 k-points): 8 s on 4 vCPUs (Intel Xeon).", "Its runs, timed or not, include those on the perfect crystal, and any on an element, but not those behind its hull of competing phases."]}}